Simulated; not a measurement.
{"formula": "In5GaF8", "space_group": "I-4", "property": "Pockels effect", "method": {"name": "r²SCAN perturbation theory for χ⁽²⁾, the Raman tensors, the Born charges and the vibrations at Γ, in a clamped cell at 0 K and at low optical frequency", "program": "The DFT code, with our own scripts for combining those by Veithen, Gonze and Ghosez's formula", "known_error": "In our tests of χ⁽²⁾, from which the electrons' part follows, on 17 crystals with gaps over 1.5 eV in r²SCAN, a main entry was typically 15% from the one measured with infrared light and at worst 3 times it, in NaNO₂, and small entries were far rougher."}, "notes": ["The electrons' response keeps r²SCAN's own gap, which is about 2.6 eV on its k-mesh, though a mesh can miss the band edges. The electrons' part of r doesn't rest on the vibrations, and is given for its own best directions.", "The remaining notes are on the crystal's structure and ground state.", "The gap of a halide in r²SCAN is typically 25 to 35% too narrow, by our tests."], "values": {"largest_r_pm_per_V": null, "largest_n3r_pm_per_V": null, "largest_n3r_over_the_permittivity_along_the_field_pm_per_V": null, "largest_electrons_part_pm_per_V": 0.83, "refractive_indices_for_light_polarised": {"across c": 2.083, "along c": 2.072}}, "structure": {"cell": {"a": 7.323, "c": 10.393}, "sites": [["In", "2a", 0, 0, 0], ["In", "8g", 0.0167, 0.2429, 0.6229], ["Ga", "2c", 0, 0.5, 0.25], ["F", "8g", 0.0144, 0.3103, 0.8444], ["F", "8g", 0.0713, 0.313, 0.1532]], "relaxed_in": "r²SCAN", "starting_structure": "a calculated one from the Alexandria database"}, "ground_state": {"method": "r²SCAN", "program": "dft", "energy_above_hull_meV_per_atom": 87, "magnetic_order": "none"}, "notes_on_the_results": {"notes": ["No r is given. A vibration at Γ is imaginary, at 28i cm⁻¹, so in r²SCAN the crystal would distort, unless zero-point motion or heat holds it. The ions' response is given only at a minimum. That vibration's kinetic energy is 67% F and 29% In."]}, "run_times": {"this_property": ["r²SCAN DFPT Raman tensors and χ⁽²⁾ with their ground state (14 atoms, 4×4×4 k-mesh, further k-points of its own for the field's response): 81 s on 16 vCPUs (AMD EPYC).", "r²SCAN DFPT Γ-point phonons, permittivity and Born charges with their ground state (14 atoms, 4×4×4 k-mesh, further k-points of its own for the field's response): 2.4 min on 16 vCPUs (AMD EPYC).", "Together these used 61 vCPU-minutes."]}}